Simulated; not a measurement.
{"formula": "Cu2CdSnSe2S2", "space_group": "C2", "property": "point defect", "of": {"defect": "Mg on Cu's site"}, "method": {"name": "HSE06 supercell at one k-point, with the atoms held where r²SCAN left them after a search in PBEsol, and corrected for its size", "program": "VASP 6.6.1, with our DFT code for the band gap and the permittivities, and pydefect 0.10.1 for the correction"}, "notes": ["Charges from +1 to −1 were calculated, in a supercell of 48 atoms whose images lie 10.6 Å apart. There, at one mean-value k-point, away from Γ, VASP relaxed nine defect structures with PBEsol, and then, with r²SCAN, the best at each charge that the defect held. A relaxation stops, often at its first step in the second functional, once it is predicted to gain under 4 meV more in the first or 8 meV in the second, and that gain is counted. One that runs out of steps may have up to 50 meV left. The size correction (after Kumagai and Oba) uses a static permittivity of 12.2 to 12.8 by axis, from our DFT code's perturbation theory with r²SCAN. That functional gives this crystal a direct gap of only 0.12 eV, so the permittivity is a rough one, from a coarse k-mesh that avoids the points of high symmetry.", "A shallow level's depth isn't the hybrid's own, since the model takes its mass and permittivity from the study in r²SCAN.", "The remaining notes are on the crystal's structure and ground state.", "r²SCAN puts Cu's and Ag's filled d levels too high, so such a compound's gap is typically 0.6 to 1.1 eV too narrow, and can close."], "caution": "Some of these results are doubtful; see the notes after them.", "values": {"host_band_gap_eV": 0.86, "stable_charges": [1, 0], "transition_levels": [{"charges": "+1/0", "above_valence_band_eV": 0.86, "below_conduction_band_eV": 0.0, "kind": "shallow donor"}]}, "structure": {"cell": {"a": 12.514, "b": 5.706, "c": 5.722, "beta": 116.73}, "sites": [["Cu", "4c", 0.2497, 0, 0.7203], ["Cd", "2a", 0, 0.992, 0], ["Sn", "2b", 0, 0.5105, 0.5], ["Se", "4c", 0.143, 0.2598, 0.8858], ["S", "4c", 0.1374, 0.7453, 0.3945]], "relaxed_in": "r²SCAN", "starting_structure": "a calculated one from the Open Quantum Materials Database"}, "ground_state": {"method": "r²SCAN", "program": "our DFT code", "energy_above_hull_meV_per_atom": 16, "magnetic_order": "none"}, "notes_on_the_results": {"notes": ["VASP then ran HSE06 on two of the defect's structures and on the perfect cell, with the atoms held. Those are the states that were stable in r²SCAN or might become so, and the hybrid hasn't tested any other charge. The valence-band top is the perfect cell's highest level, moved by r²SCAN's step from its k-point to the true top, and the gap of 0.9 eV is HSE06's by our DFT code. These values leave out spin–orbit coupling, which hardly changes the ground state's gap.", "As the Fermi level rises through the gap, the defect's charge goes from +1 to 0. (+1/0) is shallow: no deeper state of its electron was found, and a hydrogen-like model with a calculated band mass of 0.091 free-electron masses binds it by under 0.01 eV. No negative state was found to be stable in the gap.", "Counting from the valence-band top, the study from r²SCAN's energies, in the same gap, has (+1/0) shallow, under 0.01 eV from the conduction-band bottom by a hydrogen-like model.", "At a charge of +1, it has 2 S at 2.44 Å and 2 Se at 2.56 Å, where Cu had 2 S at 2.28 Å and 2 Se at 2.45 Å.", "At a charge of −1 the extra electrons spread widely from each of the search's usual starting structures that settled in PBEsol, whose conduction band lies too low. So three distorted starting structures were relaxed again at a k-point where that band lies 0.13 eV higher. None gave a settled structure with those electrons localised in the gap. A DX centre isn't ruled out.", "With so narrow a gap in r²SCAN the bands are far from parabolic, so the band mass is rough, and so is a shallow level's depth. Only the nearest neighbours are listed, so longer bonds may be left out."], "on_the_method": {"known_error": "Twenty donors' levels were 0.13 eV from measured ones on average, but the eight deeper than 0.1 eV were 0.3 off and the worst 1.2."}}, "run_times": {"this_property": ["Our DFT code, r²SCAN single point (8 atoms, 48 k-points): 10 s on 4 vCPUs (AMD EPYC).", "Our DFT code, HSE06 single point with band energies, 2 runs (8 atoms, 75 k-points): 2.0 min (bands at 1 k-point) and 2.0 min (bands at 5 k-points) on 16 vCPUs (AMD EPYC).", "Our DFT code, HSE06 single point (8 atoms, 75 k-points): 82 s on 16 vCPUs (AMD EPYC).", "Our DFT code, r²SCAN single point with band energies (8 atoms, 5×5×5 k-mesh, bands at 4 k-points): 16 s on 4 vCPUs (AMD EPYC).", "Our DFT code, r²SCAN DFPT permittivity and Born charges with their ground state (8 atoms, 48 k-points): 2.9 min on 16 vCPUs (AMD EPYC).", "Our DFT code, r²SCAN DFPT Γ-point phonons with their ground state (8 atoms, 48 k-points): 16 min on 16 vCPUs (AMD EPYC).", "pydefect, finite-size charge corrections, 15 runs: 1 to 3 s each on 4 vCPUs (AMD EPYC), summing to 31 s.", "Its runs, timed or not, include those on the perfect crystal, and the semilocal search for the defect's structures."]}}